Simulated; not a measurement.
{"formula": "TiNb5C4", "space_group": "C2/m", "property": "optical response and colour of a metal", "method": {"name": "r²SCAN", "program": "dft", "known_error": "In our tests on 21 metals, its reflectance near 633 nm missed the measured one by 4 percentage points in the median, but by 19 to 28 in copper, TiN and AuAl₂, and in an earlier test by 38 in VN."}, "notes": ["The spectrum is that of independent particles, without local fields or spin–orbit coupling. The free electrons' damping isn't calculated, but taken as 0.1 eV. The transitions between bands are smeared by 0.1 eV, and their lifetimes, which would smooth peaks and dips, are left out.", "A reflectance is a flat surface's at normal incidence, and the colour is that of its mirror reflection in daylight. They and ε are means over polarisations. The film is free-standing and has that mean ε, and the sunlight is AM1.5G. The sphere is far smaller than the wavelength, and a value for a range is a mean over photon energy.", "The lowest plasmon is taken as the first energy at which ε₁ rises through zero with an ε₂ under 2, or under 5 if that zero is sharp. The strongest peak of energy loss can lie far higher. Over 8 eV ε₁ often grazes zero, so the plasmon can be many eV wide, and another zero could have counted. Its energy hasn't been tested against measurement."], "values": {"unscreened_plasma_energy_of_free_electrons_eV": 3.08, "least_unscreened_plasma_energy_over_polarisations_eV": 2.27, "polarisation_of_plasmon_and_onset": "in the direction in which the crystal conducts best", "lowest_plasmon_eV": 22.51, "interband_onset_eV": null, "reflectance_percent": {"450 nm": 48, "550 nm": 50, "633 nm": 52, "650 nm": 53}, "permittivity_at_633_nm": {"ε1": 4.8, "ε2": 22}, "interband_ε2": {"0.5 eV": 48, "0.75 eV": 35, "1 eV": 28, "1.25 eV": 30, "1.5 eV": 27, "2 eV": 21, "3 eV": 18, "5 eV": 10}, "colour_CIELAB": {"L*": 76, "a*": 1, "b*": 2, "C*": 2}, "sunlight_absorbed_by_an_opaque_piece_percent": 46, "daylight_through_a_10_nm_film_percent": 22, "width_of_hyperbolic_range_eV": 0.0, "absorption_of_a_small_sphere_in_water_um2_per_um3": {"400 to 700 nm": 12, "700 to 1350 nm": 4.4}, "mean_interband_ε2_from_800_to_2500_nm": 32}, "structure": {"cell": {"a": 13.643, "b": 3.117, "c": 6.23, "beta": 103.93}, "sites": [["Ti", "2a", 0, 0, 0], ["Nb", "2c", 0, 0, 0.5], ["Nb", "4i", 0.3346, 0, 0.6752], ["Nb", "4i", 0.3356, 0, 0.1557], ["C", "4i", 0.1654, 0, 0.0855], ["C", "4i", 0.497, 0, 0.7507]], "relaxed_in": "r²SCAN", "starting_structure": "a calculated one from the Alexandria database"}, "ground_state": {"method": "r²SCAN", "program": "dft", "energy_above_hull_meV_per_atom": 46, "magnetic_order": "none"}, "notes_on_the_results": {"notes": ["The free electrons' plasma energy is 3.08 eV (3.6 along b, 3.2 along c and 2.3 perpendicular to the bc plane). The plasmon is given for light polarised in the direction in which the crystal conducts best. That polarisation's ε₁ first rises through zero at 1.02 eV, but with an ε₂ of 27 that is too damped to count as a plasmon. The lowest zero that is sharp, or has little loss, is the plasmon at 22.51 eV.", "For light polarised in the direction in which the crystal conducts best, the ε₂ of the transitions between bands is already over 1 at 0.3 eV, the lowest energy that is looked at, so no onset is given. A clear window, in which it stays under 1 just above the plasmon, is looked for only where the plasmon lies under 5 eV.", "At 633 nm, depending on the polarisation, the reflectance runs from 49 to 55%, a contrast of 6 points.", "The absorption of a small sphere of it in water has no strong, clear peak between 0.5 and 5 eV, but rises to 50 μm² per μm³ by 5 eV. The sphere's plasmon needs ε₁ near −3.5 and a small ε₂.", "From 5.17 eV to 6.64 eV, ε₁ is negative for one polarisation and positive for another, and that is the widest of several such stretches. But to count as hyperbolic it has to be larger in size than ε₂ in both, and no such range is 0.05 eV wide. Within that stretch it comes nearest at 5.47 eV, where ε is −1.0 + 8.4i along b and 1.2 + 9.8i perpendicular to the ab plane."]}, "run_times": {"this_property": ["r²SCAN single point with independent-particle optics (10 atoms, 525 k-points, 71 empty bands): 9.0 min on 16 vCPUs (AMD EPYC)."]}}